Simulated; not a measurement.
{"formula": "MnAl6Si4O19", "space_group": "P2_1/m", "property": "band gap", "method": {"name": "HSE06, without phonons or spin–orbit coupling", "program": "dft", "known_error": "In our tests on 44 magnetic insulators of 3d metals, HSE06 missed the measured gap, mostly an edge of absorption, by 0.7 eV on average, and was usually too wide."}, "notes": ["HSE06's band edges were sought on its k-mesh, at points where the ground state's bands lie at or near their edges, and where its own levels pointed to a narrower gap. So a place that symmetry doesn't fix is usually taken from those bands, and is only rough.", "Excitations within a partly filled d shell can absorb light far below this gap.", "Coordinates of k are in the reciprocal axes of the conventional cell.", "The remaining notes are on the crystal's structure and ground state.", "r²SCAN+U can choose the wrong magnetic order, or give one to a crystal that really has none."], "structure": {"cell": {"a": 9.504, "b": 5.684, "c": 11.779, "beta": 107.89}, "sites": [["Mn", "2e", 0.1359, 0.25, 0.374], ["Al", "2e", 0.1785, 0.25, 0.0955], ["Al", "2e", 0.4083, 0.25, 0.865], ["Al", "4f", 0.0922, 0.0025, 0.8338], ["Al", "4f", 0.4341, 0.0085, 0.3076], ["Si", "2e", 0.6042, 0.25, 0.1509], ["Si", "2e", 0.6717, 0.25, 0.5335], ["Si", "2e", 0.8238, 0.25, 0.9059], ["Si", "2e", 0.9919, 0.25, 0.5822], ["O", "2e", 0.0454, 0.25, 0.1744], ["O", "2e", 0.1265, 0.25, 0.5232], ["O", "2e", 0.2179, 0.25, 0.845], ["O", "2e", 0.3399, 0.25, 0.2098], ["O", "2e", 0.5137, 0.25, 0.0124], ["O", "2e", 0.5172, 0.25, 0.5987], ["O", "2e", 0.5497, 0.25, 0.398], ["O", "2e", 0.6673, 0.25, 0.8052], ["O", "2e", 0.7812, 0.25, 0.1659], ["O", "2e", 0.8276, 0.25, 0.4914], ["O", "2e", 0.9632, 0.25, 0.8536], ["O", "4f", 0.0108, 0.012, 0.6683], ["O", "4f", 0.1586, 0.5134, 0.0118], ["O", "4f", 0.2836, 0.0115, 0.3878], ["O", "4f", 0.4293, 0.5066, 0.7868]], "relaxed_in": "r²SCAN+U (U = 1.7 eV on Mn)", "starting_structure": "a calculated one from the Alexandria database"}, "values": {"band_gap_eV": 2.85, "gap_type": "indirect, but nearly direct", "valence_top_at": "near k = (0.29, 0.21, −0.39)", "conduction_bottom_at": "Γ", "least_direct_gap_eV": 2.86, "least_direct_gap_at": "Γ", "sizes_of_the_largest_moments_within_atomic_spheres_μB": {"Mn": 2.6}}, "ground_state": {"method": "r²SCAN+U", "program": "dft", "energy_above_hull_meV_per_atom": 74, "band_gap_eV": 1.67, "magnetic_order": "antiferromagnetic"}, "run_times": {"this_property": ["HSE06 single point with band energies (60 atoms, 12 k-points, bands at 7 k-points, spin-polarised): 2.5 min on 32 vCPUs (Intel Xeon)."]}}